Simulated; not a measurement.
{"film": "amorphous In–Ga oxide (In:Ga = 2:1)", "defect": "an oxygen vacancy", "method": "Plane-wave PAW DFT in VASP 6.6.1, with the potentials In_d, Ga_d_GW, Zn, O and H, at 450 eV, in a periodic amorphous cell of about 72 metal atoms, made self-consistent at the one k-point (¼, ¼, ¼). Each run begins with a rough one in PBEsol, which in a charged cell gives a BRMIX warning, as it starts from neutral atoms. Every run is a single point at a structure that r²SCAN relaxed in our DFT code, in a cell that a learned potential had quenched. A defect's structure is a minimum from a search about one site. It needn't be the lowest there, nor its charge the stable one. The cell has one defect for about 100 O, and a uniform background cancels any charge. Its O are matched to the perfect film's by the least movement, which also names any vacant site, and a distance from the defect is from the nearest of that site and its H. r²SCAN and LAK are meta-GGAs, and HSE06 is a screened hybrid. A shift is a core electron's binding energy, as XPS sees it, less its element's mean in the perfect cell. An initial-state shift has no hole, and is that of the depth of r²SCAN's 1s level, for the metals too. A shift with the hole comes from the cost in total energy of taking an electron from one atom's O 1s, In 3d, Ga 2p or Zn 2p shell and out of the cell, while the valence electrons relax, without spin, and the atoms and the other core electrons are held. That cost less the 1s level's depth is set against its mean over eight O, or two atoms of that metal, drawn at random from the perfect cell, and the difference is added to the initial-state shift. A defect's cell is aligned with the perfect one on the levels of the half of the atoms that lie furthest from the defect. The atoms described are any hydroxyl's O, the nearest metal to any H on metal and, where electrons are trapped, the nearby metal or pair of metals whose spheres gain most s electrons in r²SCAN. Beside an H, those must also match the metals that hold the electrons in our DFT code. If that leaves no O or no metal, the most changed one is added, which is that within 4 Å whose 1s level the defect moves most, up or down. In, Ga and Zn count as bonded to O within 2.65, 2.35 and 2.5 Å, and to H within 2.45, 2.2 and 2.25, and H to O within 1.3. Sites with no such form, which can be most of them, give no value. Two sites that lead to one form count once, and a quantity is over those that have it in all its methods.", "film's_making": "The film is modelled by 8 cubic, periodic and stoichiometric cells of 180 atoms, with no surface and no hydrogen of their own. A learned potential cooled each from a melt, at 10 K/ps from 1,900 to 700 K, at no pressure. r²SCAN relaxed the cells to zero pressure, though a cube keeps a shear stress of about 1 GPa, and aged them: it put a vacancy (neutral, and +2) or a proton at each O, or a hydride beside each metal atom, relaxed, undid that and relaxed again, and kept any form that was over 0.04 eV lower with no O–O or metal–metal bond. A wider search can still find lower ones. A sputtered or ALD film isn't made so, and its structure may differ.", "known_errors": "An initial-state shift can have the wrong sign beside a defect: in our first 450 or so defects, r²SCAN's hole added 0.4 to 1.0 eV at a hydroxyl, and took 0.3 to 1.0 eV from a metal with trapped electrons, 0.2 ± 0.1 from a hydride's metal and 0.1 ± 0.2 from an O beside a vacancy. Beside a charged defect that was alone, with no free carriers, the shifts would be roughly 0.2 eV higher for each positive charge and lower for each negative one, which can be 100% of them, and that isn't added. The few drawn atoms leave the zero of the shifts with a hole unsure by about 0.04 eV, or 8% of a shift of 0.5 eV. In five defects' cells, a cutoff of 600 eV or four k-points moved r²SCAN's shifts by at most 0.01 eV, or 2% of their mean size. Between gases, such shifts were within about 5% of those of PySCF with all electrons, though each metal had only two or three gases. No larger cell was tried, and no second code has repeated a film.", "lab_check": "Against hydroxyls' measured O 1s shifts in eight crystalline hydroxides and oxyhydroxides, r²SCAN's were 14% (0.16 eV) off on average, mostly too small, which passes our bar of 25%. LAK's and HSE06's were 12% off. In amorphous InGaZnO₄, ZnGa₂O₄ and ZnAl₂O₄, seven separations of O 1s from a metal's line, less the same in that metal's own oxide, were 92% (0.23 eV) off in r²SCAN, which misses that bar, though the sources themselves scatter by 0.1 to 0.3 eV. The shifts of metal–metal bonds in GaSe and InSe had the right sign and were 33% too small, but are too few for a test. No shift at a vacancy or a hydride was checked.", "summary_of": "XPS shifts", "density_g/cm³": 6.44, "cells": 8, "the Ga 2p shift of a metal with a share of the trapped electrons at charge 0, with the hole, in eV": {"values": 16, "how_many_of_those_are_of_a_form_that": {"leaves a lasting rearrangement of the film": 5, "is shallow in r²SCAN, and may ionise in a larger cell": 3, "relaxes to another structure in HSE06": 2}, "mean": {"r²SCAN": -0.41, "LAK": -0.45, "HSE06": -0.44}, "standard_deviation": {"r²SCAN": 0.26, "LAK": 0.26, "HSE06": 0.28}, "least": {"HSE06": -0.98}, "most": {"r²SCAN": 0.08, "LAK": 0.05, "HSE06": 0.1}, "mean_by_the_atom's_neighbours,_or_for_a_hydroxyl's_H_by_its_O's": {"3 O (12 values)": {"r²SCAN": -0.41, "LAK": -0.45, "HSE06": -0.44}, "4 O (4 values)": {"r²SCAN": -0.39, "LAK": -0.44, "HSE06": -0.44}}}, "the Ga 2p shift of the most changed metal within 4 Å at charge +2, with the hole, in eV": {"values": 14, "how_many_of_those_are_of_a_form_that": {"leaves a lasting rearrangement of the film": 6, "relaxes to another structure in HSE06": 2, "lies over another that a wider search found at its site": 5}, "mean": {"r²SCAN": 0.25, "LAK": 0.25, "HSE06": 0.27}, "standard_deviation": {"r²SCAN": 0.26, "LAK": 0.27, "HSE06": 0.28}, "most": {"r²SCAN": 0.63, "LAK": 0.62, "HSE06": 0.7}}, "the In 3d shift of a metal with a share of the trapped electrons at charge 0, with the hole, in eV": {"values": 40, "how_many_of_those_are_of_a_form_that": {"leaves a lasting rearrangement of the film": 5, "is shallow in r²SCAN, and may ionise in a larger cell": 12, "relaxes to another structure in HSE06": 2}, "mean": {"r²SCAN": -0.33, "LAK": -0.34, "HSE06": -0.39}, "standard_deviation": {"r²SCAN": 0.25, "LAK": 0.26, "HSE06": 0.27}, "least": {"r²SCAN": -0.84, "LAK": -0.88, "HSE06": -0.94}, "most": {"r²SCAN": 0.08, "HSE06": 0.03}, "mean_by_the_atom's_neighbours,_or_for_a_hydroxyl's_H_by_its_O's": {"3 O (5 values)": {"r²SCAN": -0.26, "LAK": -0.26, "HSE06": -0.29}, "4 O (16 values)": {"r²SCAN": -0.36, "LAK": -0.38, "HSE06": -0.41}, "5 O (19 values)": {"r²SCAN": -0.32, "LAK": -0.34, "HSE06": -0.39}}}, "the In 3d shift of the most changed metal within 4 Å at charge +2, with the hole, in eV": {"values": 21, "how_many_of_those_are_of_a_form_that": {"leaves a lasting rearrangement of the film": 6, "lies over another that a wider search found at its site": 4}, "mean": {"r²SCAN": 0.26, "LAK": 0.27, "HSE06": 0.3}, "standard_deviation": {"r²SCAN": 0.35, "LAK": 0.35, "HSE06": 0.38}, "least": {"r²SCAN": -0.62, "LAK": -0.65, "HSE06": -0.69}, "most": {"r²SCAN": 0.74, "LAK": 0.76, "HSE06": 0.82}, "mean_by_the_atom's_neighbours,_or_for_a_hydroxyl's_H_by_its_O's": {"4 O (4 values)": {"r²SCAN": 0.56, "LAK": 0.55, "HSE06": 0.62}, "5 O (12 values)": {"r²SCAN": 0.33, "LAK": 0.35, "HSE06": 0.38}, "6 O (5 values)": {"HSE06": -0.16}}}, "the O 1s shift of the most changed O within 4 Å at charge +2, with the hole, in eV": {"values": 35, "how_many_of_those_are_of_a_form_that": {"leaves a lasting rearrangement of the film": 12, "relaxes to another structure in HSE06": 2, "lies over another that a wider search found at its site": 9}, "mean": {"r²SCAN": 0.28, "LAK": 0.3, "HSE06": 0.3}, "standard_deviation": {"r²SCAN": 0.42, "LAK": 0.43, "HSE06": 0.44}, "least": {"r²SCAN": -0.99, "LAK": -1.02, "HSE06": -1.03}, "most": {"r²SCAN": 1.27, "LAK": 1.3, "HSE06": 1.31}, "mean_by_the_atom's_neighbours,_or_for_a_hydroxyl's_H_by_its_O's": {"In2Ga (11 values)": {"r²SCAN": 0.16, "LAK": 0.17, "HSE06": 0.16}, "In2Ga2 (7 values)": {"r²SCAN": 0.49, "LAK": 0.49, "HSE06": 0.5}, "In3 (5 values)": {"r²SCAN": 0.24, "LAK": 0.26, "HSE06": 0.28}, "In3Ga (6 values)": {"r²SCAN": 0.13, "LAK": 0.13, "HSE06": 0.13}, "InGa2 (4 values)": {"r²SCAN": 0.65, "LAK": 0.67, "HSE06": 0.66}}}, "the O 1s shift of the most changed O within 4 Å at charge 0, with the hole, in eV": {"values": 29, "how_many_of_those_are_of_a_form_that": {"leaves a lasting rearrangement of the film": 5, "is shallow in r²SCAN, and may ionise in a larger cell": 8, "relaxes to another structure in HSE06": 2}, "mean": {"r²SCAN": 0.04, "LAK": 0.02, "HSE06": 0.02}, "standard_deviation": {"r²SCAN": 0.41, "LAK": 0.42, "HSE06": 0.43}, "least": {"r²SCAN": -0.62, "LAK": -0.66, "HSE06": -0.71}, "mean_by_the_atom's_neighbours,_or_for_a_hydroxyl's_H_by_its_O's": {"In2Ga (4 values)": {"r²SCAN": -0.38, "LAK": -0.41, "HSE06": -0.42}, "In2Ga2 (6 values)": {"r²SCAN": 0.16, "LAK": 0.13, "HSE06": 0.14}, "In3Ga (8 values)": {"LAK": 0.17, "HSE06": 0.18}, "In4 (3 values)": {"r²SCAN": 0.01, "LAK": 0.0, "HSE06": 0.0}, "InGa2 (5 values)": {"r²SCAN": 0.31, "LAK": 0.3, "HSE06": 0.29}}}, "the change from the perfect film in the mean initial-state shift of the O within 4 Å of the defect at charge +2, in eV": {"values": 35, "how_many_of_those_are_of_a_form_that": {"leaves a lasting rearrangement of the film": 12, "relaxes to another structure in HSE06": 2, "lies over another that a wider search found at its site": 9}, "mean": {"r²SCAN": 0.18}, "standard_deviation": {"r²SCAN": 0.12}, "most": {"r²SCAN": 0.38}}, "the change from the perfect film in the mean initial-state shift of the O within 4 Å of the defect at charge 0, in eV": {"values": 29, "how_many_of_those_are_of_a_form_that": {"leaves a lasting rearrangement of the film": 5, "is shallow in r²SCAN, and may ionise in a larger cell": 8, "relaxes to another structure in HSE06": 2}, "mean": {"r²SCAN": 0.04}, "standard_deviation": {"r²SCAN": 0.09}, "least": {"r²SCAN": -0.21}, "most": {"r²SCAN": 0.3}}, "the change from the perfect film in the number of the cell's O with an initial-state shift of over +0.8 eV at charge +2": {"values": 35, "how_many_of_those_are_of_a_form_that": {"leaves a lasting rearrangement of the film": 12, "relaxes to another structure in HSE06": 2, "lies over another that a wider search found at its site": 9}, "mean": {"r²SCAN": 0.83}, "standard_deviation": {"r²SCAN": 1.5}, "least": {"r²SCAN": -2.0}, "most": {"r²SCAN": 4.0}}, "the change from the perfect film in the number of the cell's O with an initial-state shift of over +0.8 eV at charge 0": {"values": 29, "how_many_of_those_are_of_a_form_that": {"leaves a lasting rearrangement of the film": 5, "is shallow in r²SCAN, and may ionise in a larger cell": 8, "relaxes to another structure in HSE06": 2}, "mean": {"r²SCAN": 0.31}, "standard_deviation": {"r²SCAN": 1.23}, "least": {"r²SCAN": -2.0}, "most": {"r²SCAN": 3.0}}}